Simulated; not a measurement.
{"formula": "V4P2N", "space_group": "Pbam", "property": "plasma frequency and Fermi velocity", "method": {"name": "r²SCAN", "program": "The DFT code and BoltzTraP2 26.3.1", "known_error": "In our tests on 28 metals, its plasma frequencies missed the measured ones by 13% in the median and were mostly too high, most of all in the magnets Fe and FeSn, at 1.7 and 2.6 times the measured."}, "notes": ["BoltzTraP2 interpolated the bands from 1452 irreducible k-points. The sums over the Fermi surface are at 300 K, without spin–orbit coupling. The plasma frequency is Drude's, unscreened. All electrons are taken to have one mean free path λ, which isn't calculated. Correlations that make electrons heavier are left out."], "values": {"plasma_frequency_eV": 2.69, "rms_fermi_velocity_1e5_m_per_s": 2.33, "resistivity_times_mean_free_path_1e-16_ohm_m2": 16.8, "lowest_plasma_frequency_eV": 2.57, "highest_plasma_frequency_eV": 2.79, "resistivity_times_mean_free_path_along_best_axis_1e-16_ohm_m2": 15.0, "resistivity_times_mean_free_path_along_worst_axis_1e-16_ohm_m2": 19.8}, "structure": {"cell": {"a": 6.051, "b": 8.903, "c": 3.064}, "sites": [["V", "4g", 0.1909, 0.0707, 0], ["V", "4h", 0.1416, 0.8017, 0.5], ["P", "4g", 0.0648, 0.3504, 0], ["N", "2b", 0, 0, 0.5]], "relaxed_in": "r²SCAN", "starting_structure": "a calculated one from the Alexandria database"}, "ground_state": {"method": "r²SCAN", "program": "dft", "energy_above_hull_meV_per_atom": 58, "magnetic_order": "none"}, "notes_on_the_results": {"notes": ["The plasma frequency is 2.79 eV along b, 2.71 along c and 2.57 along a, with a root mean square of 2.69. On their own k-mesh, these sums have 0.60 states per eV and atom at the Fermi level.", "The resistivity times λ is 15.0 × 10⁻¹⁶ Ω m² along c, 16.4 along b and 19.8 along a, with a harmonic mean of 16.8."]}, "run_times": {"this_property": ["r²SCAN single point with band energies, 7 runs (14 atoms, 270 k-points): from 7 s (bands at 90 k-points) to 28 s (bands at 320 k-points) on 16 vCPUs, summing to 2.2 min.", "BoltzTraP2, band interpolation and Boltzmann transport, 4 runs (14 atoms, 10 bands): from 4 s (90 irreducible k-points) to 12 s (1,452 irreducible k-points) on 4 vCPUs (Intel Xeon), summing to 29 s.", "Together these used 37 vCPU-minutes."]}}